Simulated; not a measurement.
{"formula": "SrCu3Zr4O12", "space_group": "Im-3", "property": "orbital make-up of the electronic states", "method": {"name": "r²SCAN+U (U = 3 eV on Cu), with Löwdin's projections of the states", "program": "our DFT code", "known_error": "In our tests on eleven compounds of Cr to Ni, VASP's U, which acts on other orbitals than our DFT code's, gave the d states 1 to 9 points more of the valence edge, in one made the lowest empty state another band's, and moved the d states' centre up by up to 0.4 eV and the anion's p down by up to 0.6 in the five where those were compared, while another choice of orbitals often changes a share by 10 to 60% of itself."}, "notes": ["Our DFT code projects the states on free atoms' orbitals, made orthogonal by Löwdin's method, and our own script averages over energy, so counts and shares are approximate.", "A shell's centre is the mean energy of the middle 80% of its filled states, over all its element's atoms, and its marks are the means around their 10% and 90% points. Its count includes its share of the bonds, so a formally empty shell has one too.", "What a shell has below the lowest energy that is counted, as in the 2s bands of N, O and F, is left out, so its count can be short.", "Energies are from the valence-band top, and states are counted down to −12 eV. A shell may have gaps between its marks, so its centre is a mean and needn't be a level. Weight in a distant band can pull a mark far out, and the centre too.", "The U lowers the filled states of the shell that it acts on and raises the empty ones, so these figures depend on its size.", "The shares of the highest filled and the lowest empty state are means over any states that are degenerate with them. Those within 0.3 eV can differ, since a flatter band nearby can outweigh that state.", "The rest of the states lies in shells that aren't named, such as most elements' outer s, or in no orbital, as between the atoms. Most metals' empty p shells aren't projected on, so their neighbours' counts and shares take in part of that weight.", "The empty d shell of Sr is projected on for the shares, and not for the counts.", "The d shell of Sr is wide enough to take in part of the neighbours' states, so its weight in the filled states can be too high.", "The remaining notes are on the crystal's structure and ground state.", "In our tests on ten oxides and oxychlorides of divalent Cu, the gap in r²SCAN with a U missed measured ones by 0.4 eV on average, and was from 1.0 too narrow to 0.4 too wide.", "r²SCAN+U can choose the wrong magnetic order, or give one to a crystal that really has none."], "caution": "The crystal's structure or ground state is in some doubt; see the notes after the results.", "structure": {"cell": {"a": 7.806}, "sites": [["Sr", "2a", 0, 0, 0], ["Cu", "6b", 0, 0.5, 0.5], ["Zr", "8c", 0.25, 0.25, 0.25], ["O", "24g", 0, 0.1693, 0.3096]], "relaxed_in": "r²SCAN+U (U = 3 eV on Cu)", "starting_structure": "a calculated one from the Alexandria database"}, "values": {"filled_shells": {"Cu 3d": {"electrons_per_atom": 9.2, "centre_eV": -3.32, "lower_mark_eV": -5.1, "upper_mark_eV": -1.4}, "Zr 4d": {"electrons_per_atom": 1.8, "centre_eV": -3.3, "lower_mark_eV": -4.8, "upper_mark_eV": -1.3}, "O 2p": {"electrons_per_atom": 5.0, "centre_eV": -2.35, "lower_mark_eV": -4.5, "upper_mark_eV": -0.7}}, "shares_within_0.3_eV_of_the_valence_band_top_percent": {"O 2p": 74, "Cu 3d": 17, "Zr 4d": 5, "the rest": 3}, "shares_within_0.3_eV_of_the_conduction_band_bottom_percent": {"Cu 3d": 62, "O 2p": 24, "Zr 4d": 10, "Sr 4d": 1, "the rest": 4}, "shares_of_the_highest_filled_state_percent": {"O 2p": 77, "Cu 3d": 17, "Zr 4d": 3, "the rest": 3}, "shares_of_the_lowest_empty_state_percent": {"Cu 3d": 61, "O 2p": 19, "Zr 4d": 15, "Sr 4d": 1, "the rest": 4}}, "ground_state": {"method": "r²SCAN+U", "program": "our DFT code", "energy_above_hull_meV_per_atom": 58, "magnetic_order": "antiferromagnetic"}, "notes_on_the_results": {"notes": ["The remaining notes are on the crystal's structure and ground state.", "The electrons with a U may settle in several states, and this is the lowest that a search found in this cell."]}, "run_times": {"this_property": ["Our DFT code, r²SCAN+U single point with density of states, 2 runs (40 atoms, 4×4×4 k-mesh, 7×7×7 k-mesh for the density of states, spin-polarised): 48 to 51 s each on 16 vCPUs (AMD EPYC).", "Of these, the runs added for the analysis of the shells (methods run: r²SCAN+U) used 14 vCPU-minutes.", "Of these, the runs added for the analysis of the band edges (methods run: r²SCAN+U) used 13 vCPU-minutes.", "A calculation may also rest on runs that weren't added for it."]}}